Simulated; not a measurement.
{"formula": "BiGaAl2S6", "space_group": "C2/c", "property": "dielectric response", "method": {"name": "r²SCAN perturbation theory for the field, and r²SCAN+rVV10 finite displacements for the vibrations, at 0 K", "program": "dft", "known_error": "In our tests of r²SCAN on salts of Pb or Bi, without spin–orbit coupling, the static permittivity was typically 17% from the measured one and up to 68% (12 crystals), and no electronic permittivity under 10 was compared with a measurement."}, "notes": ["The indices and the reflectance, at normal incidence, hold well below the gap and above the vibrations, and the polarisability is by Clausius and Mossotti's relation. A single permittivity is a mean over directions, and the single index and the reflectance follow from the mean electronic permittivity. The principal indices are listed lowest first, and the birefringence is their spread.", "Tensors have x along a and y in the plane of a and b, and a Born tensor is that of the atom at its site's listed position, with a row for each direction of the field. An element's sites are numbered in the structure's order.", "The listed frequencies are harmonic, at Γ and transverse, with each degenerate set given once. Stability away from Γ wasn't calculated.", "The remaining notes are on the crystal's structure and ground state.", "Without spin–orbit coupling, the gap in r²SCAN+rVV10 of a compound of Pb, Bi or Po can be far wider than the real one, as it is in PbTe and Bi₂Te₃.", "With spin–orbit coupling a gap in r²SCAN+rVV10 is usually too narrow, so it needn't be nearer the real one than the gap without."], "structure": {"cell": {"a": 12.534, "b": 12.477, "c": 6.73, "beta": 112.03}, "sites": [["Bi", "4e", 0, 0.0899, 0.25], ["Ga", "4e", 0, 0.8161, 0.25], ["Al", "8f", 0.0802, 0.4148, 0.1289], ["S", "8f", 0.1195, 0.43, 0.4915], ["S", "8f", 0.1253, 0.2528, 0.0636], ["S", "8f", 0.1287, 0.0685, 0.688]], "relaxed_in": "r²SCAN+rVV10", "starting_structure": "a calculated one from the Alexandria database"}, "values": {"static_permittivity": 13.2, "electronic_permittivity": 5.44, "ionic_permittivity": 7.78, "refractive_index": 2.33, "principal_refractive_indices": [2.125, 2.359, 2.497], "birefringence": 0.372, "reflectance_below_the_gap": 0.16, "electronic_polarisability_Å3_per_formula_unit": 34.7, "static_permittivity_tensor": [[11.1, 0, -3.5], [0, 10.8, 0], [-3.5, 0, 17.7]], "electronic_permittivity_tensor": [[4.75, 0, -0.59], [0, 5.56, 0], [-0.59, 0, 6.0]], "born_charges_e": [{"site": "Bi", "mean": 4.04, "tensor": [[2.5, 0, -1.66], [0, 3.98, 0], [-1.51, 0, 5.62]]}, {"site": "Ga", "mean": 2.26, "tensor": [[1.25, 0, -0.28], [0, 2.58, 0], [-0.34, 0, 2.94]]}, {"site": "Al", "mean": 2.69, "tensor": [[2.36, 0.26, -0.04], [-0.54, 3.31, 0.33], [-0.25, -0.17, 2.39]]}, {"site": "S1", "mean": -1.73, "tensor": [[-1.54, 0.27, 0.24], [0.04, -1.68, -0.55], [0.4, -0.62, -1.96]]}, {"site": "S2", "mean": -1.91, "tensor": [[-0.94, -0.47, 0.22], [-0.28, -2.92, -0.41], [0.18, -0.23, -1.88]]}, {"site": "S3", "mean": -2.19, "tensor": [[-1.75, -0.4, 0.55], [-0.24, -1.98, 0.13], [0.6, 0.53, -2.84]]}], "infrared_active_frequencies_cm-1": [37, 66, 76, 80, 100, 130, 133, 134, 152, 154, 184, 227, 230, 243, 262, 267, 291, 307, 315, 321, 360, 373, 396, 413, 457, 498, 507], "permittivity_that_each_adds": [0.83, 1.22, 0.53, 0.23, 0.83, 0.59, 0.26, 0.0, 0.05, 0.45, 1.02, 0.13, 0.09, 0.04, 0.13, 0.3, 0.0, 0.01, 0.11, 0.06, 0.08, 0.0, 0.31, 0.17, 0.0, 0.01, 0.33], "other_optical_frequencies_cm-1": [32, 57, 68, 73, 105, 115, 127, 137, 141, 154, 169, 179, 193, 200, 216, 244, 254, 260, 278, 305, 307, 313, 322, 334, 342, 390, 408, 424, 519, 538], "highest_polar_longitudinal_frequency_cm-1": 555}, "ground_state": {"method": "r²SCAN+rVV10", "program": "dft", "energy_above_hull_meV_per_atom": 82, "magnetic_order": "none"}, "notes_on_the_results": {"notes": ["Light that passes straight through the layers has indices of 2.359 and 2.497, which differ by 0.139.", "For a field straight across the layers the static permittivity is 9.60. Of the 7.78 that the ions add to the mean permittivity, 1.22 comes from the vibration at 66 cm⁻¹ (kinetic energy 39% Bi, 36% S and 24% Al), 1.02 from that at 184 cm⁻¹ (90% S) and 0.83 from that at 100 cm⁻¹ (54% S, 21% Ga and 16% Bi). The lowest vibration that adds 0.1 or more is at 37 cm⁻¹ (41% S, 34% Bi and 24% Al), and adds 0.83. The polar vibrations' mean frequency, weighted by what each adds and taken over inverse squares, is 80 cm⁻¹.", "The lowest optical vibration's kinetic energy is 75% Bi and 24% S, and the highest one's 64% Al and 36% S.", "The structure's symmetry forbids piezoelectricity."]}, "run_times": {"this_property": ["r²SCAN+rVV10 finite-difference Γ-point phonons with their ground state (20 atoms, 36 k-points): 3.0 min on 16 vCPUs (AMD EPYC).", "r²SCAN DFPT permittivity and Born charges with their ground state (20 atoms, 36 k-points, further k-points of its own for the field's response): 19 s on 16 vCPUs (AMD EPYC).", "Together these used 54 vCPU-minutes."]}}